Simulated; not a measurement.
{"formula": "Sc3Au2Zn", "space_group": "P-3m1", "property": "optical response and colour of a metal", "method": {"name": "r²SCAN", "program": "dft", "known_error": "In our tests on 21 metals, its reflectance near 633 nm missed the measured one by 4 percentage points in the median, but by 19 to 28 in copper, TiN and AuAl₂, and in an earlier test by 38 in VN."}, "notes": ["The spectrum is that of independent particles, without local fields or spin–orbit coupling. The free electrons' damping isn't calculated, but taken as 0.1 eV. The transitions between bands are smeared by 0.1 eV, and their lifetimes, which would smooth peaks and dips, are left out.", "A reflectance is a flat surface's at normal incidence, and the colour is that of its mirror reflection in daylight. They and ε are means over polarisations. The film is free-standing and has that mean ε, and the sunlight is AM1.5G. The sphere is far smaller than the wavelength, and a value for a range is a mean over photon energy.", "r²SCAN puts the filled d bands of Au too high, so any transitions from them begin too low, in a true metal by some tenths of an eV.", "The lowest plasmon is taken as the first energy at which ε₁ rises through zero with an ε₂ under 2, or under 5 if that zero is sharp. The strongest peak of energy loss can lie far higher. Over 8 eV ε₁ often grazes zero, so the plasmon can be many eV wide, and another zero could have counted. Its energy hasn't been tested against measurement."], "caution": "The crystal's structure or ground state is in some doubt; see the notes after the results.", "values": {"unscreened_plasma_energy_of_free_electrons_eV": 3.63, "least_unscreened_plasma_energy_over_polarisations_eV": 3.05, "polarisation_of_plasmon_and_onset": "across c", "lowest_plasmon_eV": 12.38, "interband_onset_eV": null, "reflectance_percent": {"450 nm": 35, "550 nm": 37, "633 nm": 43, "650 nm": 44}, "permittivity_at_633_nm": {"ε1": -0.62, "ε2": 9.9}, "interband_ε2": {"0.5 eV": 88, "0.75 eV": 29, "1 eV": 14, "1.25 eV": 10, "1.5 eV": 9.8, "2 eV": 9.6, "3 eV": 9.0, "5 eV": 7.3}, "plasmonic_quality_−ε1/ε2_at_633_nm": 0.06, "colour_CIELAB": {"L*": 68, "a*": 5, "b*": 4, "C*": 6}, "sunlight_absorbed_by_an_opaque_piece_percent": 45, "daylight_through_a_10_nm_film_percent": 45, "width_of_hyperbolic_range_eV": 0.0, "absorption_of_a_small_sphere_in_water_um2_per_um3": {"400 to 700 nm": 22, "700 to 1350 nm": 10}, "mean_interband_ε2_from_800_to_2500_nm": 23}, "structure": {"cell": {"a": 4.754, "c": 11.725}, "sites": [["Sc", "2c", 0, 0, 0.2494], ["Sc", "2d", "1/3", "2/3", 0.0817], ["Sc", "2d", "1/3", "2/3", 0.5791], ["Au", "1a", 0, 0, 0], ["Au", "1b", 0, 0, 0.5], ["Au", "2d", "1/3", "2/3", 0.8157], ["Zn", "2d", "1/3", "2/3", 0.3281]], "relaxed_in": "r²SCAN", "starting_structure": "a calculated one from the Alexandria database"}, "ground_state": {"method": "r²SCAN", "program": "dft", "energy_above_hull_meV_per_atom": 6, "magnetic_order": "none"}, "notes_on_the_results": {"notes": ["The free electrons' plasma energy is 3.63 eV (3.9 across c and 3.0 along c). The plasmon is given for light polarised across c, where the crystal conducts best. That polarisation's ε₁ first rises through zero at 2.15 eV, but with an ε₂ of 8.7 that is too damped to count as a plasmon. The lowest zero that is sharp, or has little loss, is the plasmon at 12.38 eV.", "Up to 8 eV, the mean ε₂ of the transitions between bands has a local peak of 12 at 5.7 eV. For light polarised across c, the ε₂ of the transitions between bands is already over 1 at 0.3 eV, the lowest energy that is looked at, so no onset is given. A clear window, in which it stays under 1 just above the plasmon, is looked for only where the plasmon lies under 5 eV.", "Between 0.5 and 5 eV, a small sphere of it in water absorbs with its most prominent peak at 4.52 eV, where its cross-section for each volume is 47 μm² per μm³ and ε is 0.97 + 7.2i. The sphere's plasmon needs ε₁ near −3.5 and a small ε₂.", "From 2.09 eV to 2.15 eV, ε₁ is negative for one polarisation and positive for another. But to count as hyperbolic it has to be larger in size than ε₂ in both, and no such range is 0.05 eV wide. Within that stretch it comes nearest at 2.13 eV, where ε is −0.15 + 8.8i across c and 0.20 + 9.3i along c.", "The remaining notes are on the crystal's structure and ground state.", "Learned potentials relaxed some other structures of this formula and put them higher, and DFT didn't calculate them, so one may still be lower."]}, "run_times": {"this_property": ["r²SCAN single point with independent-particle optics (12 atoms, 243 k-points, 181 bands, k·p interpolation between the k-points): 3.2 min on 4 vCPUs (Intel Xeon)."]}}